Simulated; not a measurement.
{"formula": "Ba2PtAs2", "space_group": "C2/m", "property": "relaxed structure and formation energy", "method": {"name": "r²SCAN+rVV10", "program": "our DFT code", "known_error": "On compounds with a large volume per atom in our tests, it missed measured formation enthalpies by 0.06 eV per atom and volumes by 1.7% on average. Its competing phases and elements may have used one too. Put on one zero, their energies agreed within 0.13 meV per atom in nine of ten, but about one magnetic run in fifty ended in another state."}, "notes": ["A learned potential took the relaxation's first steps, and DFT finished it. No distortion of lower symmetry was looked for, except any that an order of spins or orbitals brings, so the crystal may be unstable against one.", "The values with spin–orbit coupling rest on a further run, with no atom moved. All the others leave it out. In our tests on six compounds, our DFT code and VASP differed by 0.01 eV per atom on average in the coupling's effect on the formation energy.", "The hull is built from a list of measured and predicted phases of these elements, in the same method. Most of those were relaxed by a learned potential and then loosely by DFT, which in a few left the potential's cell as it was.", "In our tests the cohesive energies of 22 transition metals missed by 0.4 eV per atom on average, and a compound carries its elements' errors in proportion.", "The states at the Fermi level are averaged over about 0.1 eV.", "A label such as Ba1 counts that element's sites, in the structure's order.", "The formation energy is relative to bcc Ba, fcc Pt and grey As.", "Our list of phases has no other structure of this formula, so none was compared."], "values": {"formation_energy_eV_per_atom": -1.171, "energy_above_hull_meV_per_atom": 39, "cohesive_energy_eV_per_atom": 4.51, "band_gap_eV": 0.0, "states_at_fermi_level_per_eV_per_atom": 0.4, "unenhanced_sommerfeld_coefficient_mJ_per_K2_per_mol_of_atoms": 0.94, "density_g_per_cm3": 7.21, "volume_Å3_per_atom": 28.52, "magnetic_order": "none", "formation_energy_with_spin_orbit_eV_per_atom": -1.16, "band_gap_with_spin_orbit_eV": 0.0, "states_at_fermi_level_with_spin_orbit_per_eV_per_atom": 0.39, "dimensions_of_bonding": 3, "is_polar": false, "nearest_neighbours_Å": {"Pt–As": 2.48, "Ba–As": 3.35, "Ba–Pt": 3.37}, "neighbours": {"Ba1": "2 Pt at 3.37 Å, 6 As (1 at 3.39, 1 at 3.45 and 4 at 3.48 Å) and 1 Ba at 3.53 Å [distorted BaAs₆ trigonal prism]", "Ba2": "7 As at 3.35 to 3.50 Å and 3 Pt (1 at 3.42 and 2 at 3.45 Å)", "Pt": "3 As at 2.48 Å and 5 Ba (2 at 3.37, 1 at 3.42 and 2 at 3.45 Å) [PtAs₃ trigonal plane]", "As1": "2 Pt at 2.48 Å, 1 As at 2.58 Å and 6 Ba at 3.38 to 3.50 Å", "As2": "1 Pt at 2.48 Å and 7 Ba (2 at 3.35, 1 at 3.39 and 4 at 3.48 Å)"}, "lowest_mixture_of_other_formulas": [{"formula": "BaPtAs", "space_group": "P2_13", "share_of_atoms": 0.6, "formation_energy_eV_per_atom": -1.148, "structure_is_from": "the Materials Project"}, {"formula": "Ba5As4", "space_group": "Cmce", "share_of_atoms": 0.225, "formation_energy_eV_per_atom": -1.375, "structure_is_by_analogy": true}, {"formula": "Ba3As4", "space_group": "Fdd2", "share_of_atoms": 0.175, "formation_energy_eV_per_atom": -1.213, "structure_is_by_analogy": true}], "energy_above_that_mixture_meV_per_atom": 39}, "structure": {"cell": {"a": 12.084, "b": 4.284, "c": 11.629, "beta": 108.63}, "sites": [["Ba", "4i", 0.0825, 0, 0.399], ["Ba", "4i", 0.3049, 0, 0.8619], ["Pt", "4i", 0.4285, 0, 0.183], ["As", "4i", 0.0444, 0, 0.9126], ["As", "4i", 0.3454, 0, 0.3521]], "relaxed_in": "r²SCAN+rVV10", "before_relaxation": {"source": "a calculated one from the Alexandria database", "space_group": "C2/m", "cell": {"a": 12.279, "b": 4.335, "c": 11.799, "beta": 108.75}, "sites": [["Ba", "4i", 0.0834, 0, 0.3981], ["Ba", "4i", 0.3047, 0, 0.8626], ["Pt", "4i", 0.4291, 0, 0.184], ["As", "4i", 0.0438, 0, 0.9117], ["As", "4i", 0.3465, 0, 0.3517]]}}, "notes_on_the_results": {"notes": ["Through its 6 As, Ba1 shares faces with 2 Ba, edges with 9 Ba and 2 Pt, and corners with 10 Ba (Ba–As–Ba 137 to 161°) and 3 Pt. Through its 7 As, Ba2 shares faces with 4 Ba, edges with 7 Ba and 4 Pt, and corners with 10 Ba and 4 Pt. Through its 3 As, Pt shares edges with 6 Ba, and corners with 7 Ba and 2 Pt (Pt–As–Pt 119°).", "The relaxed crystal is itself among the listed phases, one from Alexandria.", "No lower state came from starting with parallel or opposed spins."]}, "run_times": {"relaxation_and_ground_state": ["The learned potential PET-MAD, first guess at the structure, which DFT may not use (10 atoms): 13 s on 4 vCPUs (AMD EPYC).", "Our DFT code, r²SCAN+rVV10 single point, 3 runs (10 atoms): from 16 s (128 k-points, light settings) to 19 s (36 k-points, spin-polarised) on 4 vCPUs (AMD EPYC), summing to 52 s.", "Our DFT code, r²SCAN+rVV10 single point, 10 runs: from 7 s (10 atoms, 135 k-points, spin-polarised, light settings) to 26 s (20 atoms, 72 k-points, spin-polarised, light settings) on 16 vCPUs (AMD EPYC), summing to 2.3 min.", "Our DFT code, r²SCAN+rVV10 relaxation (10 atoms, 150 k-points, 7 steps): 19 s on 16 vCPUs (AMD EPYC).", "Our DFT code, r²SCAN+rVV10 single point with band energies (10 atoms, 180 k-points, bands at 236 k-points): 23 s on 16 vCPUs (AMD EPYC).", "Our DFT code, r²SCAN+rVV10 single point with density of states (10 atoms, 100 k-points, 800-point k-mesh for the density of states): 18 s on 16 vCPUs (AMD EPYC).", "Our DFT code, r²SCAN+rVV10+SOC single point with density of states (10 atoms, 100 k-points, 800-point k-mesh for the density of states): 56 s on 16 vCPUs (AMD EPYC).", "Together these used 73 vCPU-minutes."]}}